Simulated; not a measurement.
{"material": "amorphous Ge₀.₇Sm₀.₃O₁.₈₅ on GaN", "family": "amorphous insulators on GaN and silicon carbide", "design": {"channel": "GaN", "host": "Ge", "guest": "Sm", "share": 0.3, "nitrogen": 0}, "what": "one cell of amorphous Ge₀.₇Sm₀.₃O₁.₈₅", "formula": "Sm12Ge28O74", "method": "Quenched from the melt with the learned potential PET-MAD, which also gave the vibrations, and relaxed with its cell in r²SCAN (our DFT code). The gap with vibrations is from one snapshot, so its difference from the gap at rest is noisy. A gap is at Γ. It passes over one filled level for every 20 anions, and up to as many empty ones that are spread over fewer than ten atoms. The optical permittivity is from r²SCAN in VASP.", "check_against_measurements": {"summary": "Barriers for holes were compared with 18 photoemission values from three groups, mostly of simple oxides on GaN. A change of insulator within one group's values was 0.63 eV off, against 1.03 eV for predicting no change, but among the metal oxides alone it was hardly better than predicting no change. Barriers for electrons failed the same check (1.6 eV off, no better than no change), and oxynitrides, the interface's own dipole and the other properties are unchecked.", "properties": {"barrier for holes": {"bar": "missed, with an error in a change of 0.63 eV, where 0.5 was allowed and predicting no change gives 1.03", "least_change_taken_as_resolved": "0.65 eV"}}, "failed": {"barrier for electrons": "an error in a change of 1.63 eV, against a bar of 0.50 and 1.60 for predicting no change"}}, "known_limit": "Against 12 measured cases on GaN and SiC, ten of this method's conduction edges were within about 0.8 eV, as often high as low. MgO's was about 3 eV too low, and that of an oxide of Al and Ti 1.5 eV too high. So a change in the barrier for electrons between insulators was no better than predicting none. Where our DFT code holds a lanthanide's 4f shell in the core, it uses pslibrary's PAW files with an added f projector. That projector was set by agreement with VASP, so a repeat in VASP isn't wholly independent.", "caveats": ["The learned potential treated Sm as Y. DFT has Sm with its 4f shell in the core, so the edges leave out any 4f levels.", "By our own rule, a cell is partly crystallised if its cations' strongest Bragg peak is over half a perfect crystal's. Glassy ones have 0.15 to 0.4 of it, and some lie between.", "The hybrid's gaps of these glasses can miss those of real films by about 2 eV either way. Silica's is 9.9 eV against a measured 8.9 (Afanas'ev and Stesmans, 2000), and MgO's barriers on GaN are 2.3 eV for holes and 0.1 for electrons, against a measured 1.2 and 2.8 (Supardan and colleagues, 2019)."], "quench_ps": 15.0, "partly_crystallised": false, "density_g_cm3": 4.926, "optical_permittivity_zz": 3.113, "gap_ev": {"r2scan": 3.571, "hse06": 4.729, "dielectric_dependent_pbe0": 6.206, "dielectric_dependent_pbe0_with_vibrations": 5.84}, "cations": {"Ge": {"anions_around": 4.143, "median_bond_angstrom": 1.764}, "Sm": {"anions_around": 7.0, "median_bond_angstrom": 2.404}}, "largest_force_left_ev_angstrom": 0.027, "structure_from_learned_potential": {"lattice_angstrom": [[11.977, 0.0, 0.0], [0.0, 11.977, 0.0], [0.0, 0.0, 11.977]], "sites_fractional": [["O", 0.852, 0.5067, 0.6368], ["O", 0.6353, 0.0788, 0.2025], ["O", 0.2756, 0.0449, 0.7333], ["O", 0.7805, 0.1728, 0.3459], ["Ge", 0.4009, 0.7811, 0.4461], ["Ge", 0.9241, 0.0799, 0.0014], ["Ge", 0.346, 0.9348, 0.7955], ["Ge", 0.8674, 0.46, 0.2937], ["O", 0.5349, 0.4601, 0.4689], ["O", 0.1271, 0.4844, 0.7033], ["O", 0.601, 0.8237, 0.5743], ["Ge", 0.4665, 0.4714, 0.8312], ["O", 0.0866, 0.194, 0.127], ["O", 0.1671, 0.3828, 0.2456], ["O", 0.7535, 0.2197, 0.5649], ["Sm", 0.7512, 0.8063, 0.6675], ["Ge", 0.7476, 0.8235, 0.1516], ["O", 0.2897, 0.0278, 0.2967], ["O", 0.2463, 0.9326, 0.0514], ["Ge", 0.8879, 0.6003, 0.5253], ["O", 0.2609, 0.1547, 0.9556], ["Ge", 0.2477, 0.4284, 0.3587], ["O", 0.432, 0.9247, 0.4667], ["Ge", 0.7553, 0.1008, 0.477], ["O", 0.0064, 0.6788, 0.5616], ["O", 0.2895, 0.7161, 0.0683], ["Ge", 0.3366, 0.0443, 0.0204], ["O", 0.0287, 0.1429, 0.9216], ["O", 0.48, 0.6269, 0.1556], ["O", 0.5646, 0.2137, 0.7686], ["O", 0.6193, 0.0415, 0.4692], ["O", 0.9392, 0.3337, 0.2631], ["O", 0.8262, 0.5045, 0.8817], ["Ge", 0.6912, 0.1605, 0.1005], ["O", 0.1707, 0.0356, 0.5087], ["O", 0.3781, 0.5845, 0.7631], ["O", 0.9357, 0.153, 0.7066], ["O", 0.2438, 0.8397, 0.8449], ["O", 0.266, 0.5684, 0.352], ["Ge", 0.8821, 0.0224, 0.7512], ["Sm", 0.17, 0.6352, 0.4912], ["Sm", 0.5925, 0.6052, 0.5502], ["O", 0.4231, 0.0911, 0.1207], ["Sm", 0.0573, 0.7504, 0.7542], ["O", 0.8347, 0.5223, 0.1706], ["O", 0.6606, 0.6467, 0.9802], ["O", 0.0829, 0.9434, 0.3012], ["O", 0.1016, 0.7749, 0.1152], ["Sm", 0.7285, 0.4939, 0.0285], ["O", 0.8407, 0.0221, 0.8939], ["Sm", 0.2159, 0.4856, 0.8624], ["Ge", 0.9817, 0.8338, 0.0562], ["Sm", 0.9159, 0.0357, 0.2858], ["O", 0.8821, 0.7055, 0.7618], ["O", 0.745, 0.4084, 0.3606], ["O", 0.9724, 0.9759, 0.0942], ["O", 0.6885, 0.3015, 0.1573], ["Ge", 0.5409, 0.9552, 0.5649], ["Ge", 0.1157, 0.3702, 0.6164], ["O", 0.2107, 0.7182, 0.6513], ["Sm", 0.4799, 0.0452, 0.2837], ["Ge", 0.8054, 0.5782, 0.7617], ["O", 0.4454, 0.856, 0.2369], ["Ge", 0.5282, 0.7348, 0.2417], ["O", 0.4073, 0.6799, 0.559], ["O", 0.9921, 0.9351, 0.7134], ["O", 0.6531, 0.8751, 0.0504], ["Sm", 0.1145, 0.0819, 0.6612], ["O", 0.8571, 0.7631, 0.0703], ["O", 0.166, 0.4314, 0.4888], ["O", 0.044, 0.8399, 0.9242], ["Ge", 0.3487, 0.7078, 0.6938], ["Ge", 0.4748, 0.3332, 0.4469], ["O", 0.3563, 0.3347, 0.358], ["O", 0.8702, 0.0166, 0.4694], ["Ge", 0.1868, 0.7802, 0.9748], ["O", 0.0756, 0.1678, 0.3461], ["O", 0.5923, 0.4101, 0.9082], ["O", 0.4998, 0.0285, 0.6825], ["O", 0.558, 0.445, 0.7079], ["Ge", 0.6353, 0.3375, 0.7818], ["Ge", 0.8601, 0.2704, 0.6502], ["Sm", 0.618, 0.0415, 0.8334], ["Ge", 0.6189, 0.7774, 0.942], ["Ge", 0.1355, 0.2222, 0.9905], ["Ge", 0.6917, 0.2846, 0.3054], ["O", 0.7803, 0.3219, 0.7623], ["O", 0.3995, 0.5258, 0.9618], ["O", 0.6549, 0.8542, 0.8255], ["O", 0.8064, 0.9098, 0.2462], ["Ge", 0.0705, 0.2768, 0.2465], ["O", 0.6761, 0.6381, 0.7189], ["O", 0.4258, 0.002, 0.9017], ["Ge", 0.1649, 0.046, 0.3677], ["O", 0.4172, 0.8345, 0.7157], ["O", 0.3627, 0.3692, 0.8115], ["O", 0.7667, 0.6789, 0.5127], ["O", 0.2638, 0.7801, 0.3997], ["O", 0.7524, 0.9992, 0.6915], ["Ge", 0.4161, 0.6557, 0.0277], ["O", 0.9762, 0.3271, 0.5825], ["O", 0.6554, 0.1565, 0.9645], ["O", 0.1513, 0.6552, 0.8947], ["O", 0.672, 0.7243, 0.2274], ["Sm", 0.3832, 0.208, 0.7129], ["O", 0.9368, 0.5368, 0.3998], ["O", 0.135, 0.3584, 0.9549], ["Sm", 0.2406, 0.8539, 0.2232], ["O", 0.4713, 0.7613, 0.9428], ["O", 0.5097, 0.7011, 0.3841], ["O", 0.5592, 0.2472, 0.3561], ["O", 0.433, 0.2499, 0.5546], ["O", 0.8441, 0.1446, 0.1052], ["O", 0.1879, 0.2524, 0.6625]]}, "structure_after_r2scan": {"lattice_angstrom": [[12.295, 0.173, -0.2], [0.173, 11.204, 0.176], [-0.2, 0.176, 12.299]], "sites_fractional": [["O", 0.8796, 0.4828, 0.635], ["O", 0.6173, 0.0679, 0.1951], ["O", 0.2542, 0.0605, 0.7031], ["O", 0.7593, 0.1746, 0.3388], ["Ge", 0.4257, 0.7818, 0.4494], ["Ge", 0.9091, 0.0816, 0.0106], ["Ge", 0.3144, 0.946, 0.7829], ["Ge", 0.8775, 0.4471, 0.2981], ["O", 0.5791, 0.4243, 0.4813], ["O", 0.1145, 0.4717, 0.7222], ["O", 0.6086, 0.8222, 0.5866], ["Ge", 0.457, 0.4675, 0.8288], ["O", 0.0847, 0.1814, 0.1708], ["O", 0.1975, 0.3509, 0.3013], ["O", 0.7745, 0.2575, 0.5467], ["Sm", 0.7664, 0.8017, 0.6805], ["Ge", 0.7573, 0.8145, 0.1596], ["O", 0.2774, 0.0081, 0.2931], ["O", 0.2386, 0.9191, 0.046], ["Ge", 0.8899, 0.5969, 0.5236], ["O", 0.2143, 0.1534, 0.9654], ["Ge", 0.2322, 0.4815, 0.3691], ["O", 0.4581, 0.9345, 0.4563], ["Ge", 0.7681, 0.1224, 0.4796], ["O", 0.9877, 0.6956, 0.5658], ["O", 0.2972, 0.701, 0.0533], ["Ge", 0.3141, 0.0454, 0.0097], ["O", 0.9922, 0.1919, 0.9649], ["O", 0.4808, 0.611, 0.163], ["O", 0.572, 0.2175, 0.7406], ["O", 0.6394, 0.0586, 0.484], ["O", 0.9562, 0.3097, 0.316], ["O", 0.8654, 0.4717, 0.8913], ["Ge", 0.675, 0.1524, 0.0981], ["O", 0.1569, 0.9459, 0.5121], ["O", 0.3656, 0.592, 0.7761], ["O", 0.9332, 0.1825, 0.7149], ["O", 0.2163, 0.8554, 0.8384], ["O", 0.1881, 0.6159, 0.3095], ["Ge", 0.8809, 0.0436, 0.7558], ["Sm", 0.1284, 0.7279, 0.4578], ["Sm", 0.601, 0.5916, 0.5628], ["O", 0.3967, 0.0946, 0.11], ["Sm", 0.0626, 0.7493, 0.7501], ["O", 0.8747, 0.4879, 0.1647], ["O", 0.6828, 0.6292, 0.9933], ["O", 0.0852, 0.889, 0.3125], ["O", 0.107, 0.7521, 0.1035], ["Sm", 0.7572, 0.4588, 0.0277], ["O", 0.8427, 0.0295, 0.8944], ["Sm", 0.2142, 0.4662, 0.8805], ["Ge", 0.9839, 0.8186, 0.0564], ["Sm", 0.9158, 0.0421, 0.2839], ["O", 0.8957, 0.6805, 0.7686], ["O", 0.7425, 0.422, 0.338], ["O", 0.971, 0.9699, 0.0991], ["O", 0.6772, 0.3042, 0.1486], ["Ge", 0.5559, 0.9658, 0.5628], ["Ge", 0.1227, 0.3947, 0.6043], ["O", 0.2075, 0.7172, 0.6324], ["Sm", 0.4609, 0.0562, 0.2756], ["Ge", 0.8277, 0.5439, 0.7717], ["O", 0.4518, 0.8484, 0.2306], ["Ge", 0.5376, 0.7221, 0.2439], ["O", 0.4245, 0.6813, 0.5658], ["O", 0.9807, 0.9466, 0.7081], ["O", 0.6747, 0.8753, 0.0492], ["Sm", 0.0875, 0.1034, 0.6028], ["O", 0.8679, 0.7457, 0.0921], ["O", 0.1619, 0.4938, 0.4952], ["O", 0.0319, 0.8405, 0.9257], ["Ge", 0.341, 0.7055, 0.6797], ["Ge", 0.4707, 0.3515, 0.4289], ["O", 0.3731, 0.4651, 0.3846], ["O", 0.8907, 0.0436, 0.4755], ["Ge", 0.1834, 0.7821, 0.9707], ["O", 0.0942, 0.1353, 0.3871], ["O", 0.5944, 0.4164, 0.8853], ["O", 0.4957, 0.0327, 0.6705], ["O", 0.5268, 0.4538, 0.6943], ["Ge", 0.6289, 0.3524, 0.7587], ["Ge", 0.871, 0.3124, 0.6383], ["Sm", 0.6099, 0.04, 0.8298], ["Ge", 0.6339, 0.7663, 0.9522], ["Ge", 0.1136, 0.2321, 0.0344], ["Ge", 0.6735, 0.2976, 0.2934], ["O", 0.7691, 0.3514, 0.741], ["O", 0.4091, 0.508, 0.9646], ["O", 0.6631, 0.8386, 0.831], ["O", 0.8095, 0.9008, 0.2591], ["Ge", 0.0884, 0.2602, 0.2923], ["O", 0.7, 0.6027, 0.7269], ["O", 0.3918, 0.017, 0.8878], ["Ge", 0.1704, 0.9929, 0.3773], ["O", 0.3956, 0.84, 0.7192], ["O", 0.3624, 0.354, 0.8093], ["O", 0.7667, 0.6712, 0.5224], ["O", 0.2954, 0.784, 0.4], ["O", 0.7531, 0.0138, 0.6987], ["Ge", 0.4267, 0.6428, 0.03], ["O", 0.0006, 0.3143, 0.5675], ["O", 0.646, 0.1619, 0.9628], ["O", 0.1534, 0.6514, 0.8943], ["O", 0.6771, 0.7097, 0.2265], ["Sm", 0.3831, 0.2117, 0.6734], ["O", 0.932, 0.5412, 0.3989], ["O", 0.1367, 0.3792, 0.0201], ["Sm", 0.2536, 0.805, 0.2146], ["O", 0.4904, 0.7568, 0.9579], ["O", 0.5251, 0.6911, 0.3865], ["O", 0.5346, 0.2743, 0.317], ["O", 0.4124, 0.2355, 0.4967], ["O", 0.8234, 0.1322, 0.1126], ["O", 0.2048, 0.2661, 0.6101]]}, "run_times": ["r²SCAN and HSE06 on the channel's crystal in our DFT code (4 atoms): 11 s on 16 vCPUs (Intel Xeon).", "melt, quench and vibrations of the glass with PET-MAD, 6 runs (114 atoms): 2,715 to 2,934 s each on 4 vCPUs (AMD EPYC).", "r²SCAN relaxation of the glass in our DFT code, 6 runs (114 atoms): 329 to 1,053 s each on 16 vCPUs (Intel Xeon).", "levels of the glass in our DFT code, once with HSE06 and twice with dielectric-dependent PBE0, 6 runs (114 atoms): 584 to 788 s each on 16 vCPUs (Intel Xeon).", "melt and quench of the insulator on the channel with PET-MAD, 10 runs (291 atoms): 1,338 to 1,993 s each on 16 vCPUs (AMD EPYC).", "r²SCAN relaxation of the stack in our DFT code, 10 runs (381 atoms): 588 to 1,429 s each on 16 vCPUs (Intel Xeon)."]}